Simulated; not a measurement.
{"formula": "CaSc2Pd4Ga", "space_group": "R-3m", "property": "Bader charges", "method": {"name": "r²SCAN, with Bader's analysis of the density", "program": "our DFT code", "known_error": "In our tests on over 100 crystals, our DFT code's and VASP's mean charges of an element differed by 0.01 e in the median, and by about 0.3 e at most, in perchlorates, where our DFT code's match a calculation with all the electrons."}, "notes": ["Sites are numbered by element in the order of the structure's list, and are given only where an element's atoms differ by 0.05 e or more.", "A Bader charge is not an oxidation state: in a salt it's usually smaller, and in an alloy it also counts how the atoms share the space.", "Our own script averages the atoms' charges, and gives any maximum of the density on a bond between two like atoms of a non-metal or metalloid to those atoms.", "Electrons between the atoms, as in an electride, count as an atom's unless the density has a maximum there."], "structure": {"cell": {"a": 4.61, "c": 23.497}, "sites": [["Ca", "3a", 0, 0, 0], ["Sc", "6c", 0, 0, 0.2414], ["Pd", "6c", 0, 0, 0.128], ["Pd", "6c", 0, 0, 0.3912], ["Ga", "3b", 0, 0, 0.5]], "relaxed_in": "r²SCAN", "starting_structure": "a calculated one from the Alexandria database"}, "values": {"mean_charges_e": {"Ca": 1.34, "Sc": 1.6, "Pd": -1.2, "Ga": 0.25}, "charges_of_unlike_sites_e": {"Pd1": -1.03, "Pd2": -1.36}, "mean_basin_volumes_Å3": {"Ca": 12.8, "Sc": 11.0, "Pd": 23.7, "Ga": 14.4}}, "ground_state": {"method": "r²SCAN", "program": "our DFT code", "energy_above_hull_meV_per_atom": 99, "magnetic_order": "none"}, "run_times": {"this_property": ["Our DFT code, r²SCAN single point with Bader charges (8 atoms, 784 k-points): 18 s on 4 vCPUs (AMD EPYC)."]}}